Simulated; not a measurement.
{"formula": "Ti2Ag", "space_group": "I4/mmm", "property": "relaxed structure and ground state", "method": {"name": "vdW-DF3-opt2", "program": "VASP 6.6.1", "in_general": "The crystal is relaxed with density functional theory in VASP, a plane-wave PAW code, using vdW-DF3-opt2, a nonlocal van der Waals functional, with spin. DFT starts from a learned potential's guess (PET-MAD or PET-OMat) where that lies near the starting structure, and from the starting structure too where the guess goes far. A few collinear magnetic orders are tried wherever a moment survives, and the relaxation keeps the starting symmetry unless such an order lowers it. All this is at 0 K, for perfectly ordered crystals, without zero-point energy, spin–orbit coupling or a Hubbard U. VASP gives the energies, forces and stresses, and our own optimiser moves the atoms and the cell, with the stress corrected for the finite cutoff."}, "structure": {"cell": {"a": 2.91, "c": 11.932}, "sites": [["Ti", "4e", 0, 0, 0.328], ["Ag", "2a", 0, 0, 0]], "relaxed_in": "vdW-DF3-opt2", "starting_structure": "a calculated one from the Materials Project", "before_relaxation": {"space_group": "I4/mmm", "cell": {"a": 2.945, "c": 11.824}, "sites": [["Ti", "4e", 0, 0, 0.3285], ["Ag", "2a", 0, 0, 0]]}}, "values": {"volume_Å3_per_atom": 16.85, "density_g_per_cm3": 6.69, "formation_energy_eV_per_atom": -0.07, "band_gap_eV": 0.0, "magnetic_order": "none"}, "notes_on_the_results": {"notes": ["Relaxed Ti₂Ag: space group I4/mmm, 3 atoms in the primitive cell, 16.85 Å³ per atom, 6.69 g/cm³", "Neighbours: Ti has 8 Ti (4 at 2.78 and 4 at 2.91 Å) and 4 Ag at 2.91 Å [cuboctahedron]. Ag has 8 Ti at 2.91 Å and 4 Ag at 2.91 Å [cuboctahedron].", "Formation energy: −0.070 eV per atom, from ω-Ti (space group P6/mmm; vdW-DF3-opt2 puts this form 12 meV per atom lower than hcp Ti) and fcc Ag (space group Fm-3m).", "Magnetism: no moments. No lower state came from starting with parallel spins.", "Band gap (vdW-DF3-opt2): none, so it is a metal. The density of states at the Fermi level, averaged over about 0.1 eV, is 0.73 per eV per atom."]}, "run_times": {"this_calculation": ["VASP, vdW-DF3-opt2 single point, 3 runs (3 atoms, light settings): from 22 s (512 k-points) to 25 s (512 k-points, spin-polarised) on 16 vCPUs (AMD EPYC), summing to 71 s.", "The learned potential PET-OMat, finite-difference Hessian to precondition DFT's relaxation, 2 runs (3 atoms): 11 s each on 4 vCPUs (Intel Xeon).", "VASP, vdW-DF3-opt2 relaxation, 2 runs (3 atoms): 61 s (400 k-points, 3 steps) and 2.7 min (2,352 k-points, 4 steps) on 16 vCPUs.", "VASP, vdW-DF3-opt2 single point with band energies (3 atoms, 1,125 k-points, bands at 184 k-points): 49 s on 16 vCPUs (Intel Xeon).", "Together these used 93 vCPU-minutes."]}}